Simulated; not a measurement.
{"formula": "SiC", "space_group": "F-43m", "property": "a dopant's or impurity's charge states, levels and formation energy", "of": {"defect": "Fe on C's site"}, "series": ["Guests on C's site in SiC (F-43m)", "Fe on C's site in different crystals"], "results": {"r²SCAN": {"method": {"name": "r²SCAN supercell at one k-point, searched from several starting structures in PBEsol, corrected for its size, and set against HSE06's band edges, with the energies of the states that are stable or nearly so from a larger supercell of 144 atoms", "program": "VASP 6.6.1 for the supercells and the alignment of the band edges, and our DFT code for the host's permittivities, gap in HSE06 and competing phases, with our own scripts for the search, the relaxations and the size correction", "known_error": "As it's run here, against 45 measured levels of 3d metals on a site (19 in Si or Ge), this method was 0.21 eV off on average, or 17% of the gap (101% at worst), and mostly too high, where guessing mid-gap is 24% off. Any that it didn't find in the gap (8) count as at its edge. That missed our pass mark, since it often mistook the change from one guest to another. As it's run here, 30 levels of 3d metals were 0.19 eV from measured ones on average, or 22% of their mean depth, and mostly too high. Any that it didn't find in the gap (1) count as at its edge. The tests of the method as it's run here weren't blind: the calculation, and our rules for which values count, were refined after results on those cases had been seen, though nothing was fitted to them. With earlier builds and no larger supercell, a blind test passed our mark on 28 levels of Ti to Cu, nearly all in tetrahedral semiconductors, whose depths were 0.18 eV from measured ones on average (21% of the mean depth), though both in gaps of over 3.5 eV were 0.8 eV too high. Formation energies were checked only for 8 interstitial 3d metals in Si, and were 0.43 eV (16%) from measured ones on average, and mostly too low.", "formation_energies": "They are VASP's, all lowered by 0.04 eV, which is our DFT code's difference from it on single points at a charge of +1, each with its own elements. That is because VASP's PAW files here are lighter."}, "values": {"host_band_gap_in_HSE06_eV": 2.23, "stable_charges": [3, 2, 1, 0], "transition_levels": [{"charges": "+3/+2", "above_valence_band_eV": 0.4, "below_conduction_band_eV": 1.83}, {"charges": "+2/+1", "above_valence_band_eV": 1.07, "below_conduction_band_eV": 1.16}, {"charges": "+1/0", "above_valence_band_eV": 1.73, "below_conduction_band_eV": 0.5}], "formation_energy_with_fermi_level_at_valence_band_top_eV": {"+3": 2.33, "+2": 2.73, "+1": 3.8, "0": 5.53, "-1": 8.62}, "formation_energy_with_fermi_level_in_mid_gap_eV": 4.91, "growth_for_these_energies": {"favours_the_defect": "most", "chemical_potentials_from_elements_at_0_K_eV": {"Fe": -0.17, "C": -0.22}, "in_equilibrium_with": ["solid FeSi from the Materials Project"]}, "unpaired_electrons": {"+3": 3, "+2": 2, "+1": 1, "0": 0}, "capture_of_a_carrier": {"charge_before": 2, "captures": "electron", "zero_phonon_line_eV": 1.16, "relaxation_energy_eV": 0.49, "mean_phonon_energy_meV": 59, "huang_rhys_factor": 8.3, "classical_barrier_to_nonradiative_capture_eV": 0.23, "emission_peak_if_radiative_eV": 0.67, "emission_width_at_300_K_eV": 0.44}, "further_charges_may_be_stable": true}, "bader_charges": {"method": "Bader's partition of r²SCAN's density in our DFT code, on VASP's structures and spins, in units of e. They are usually much smaller than formal charges.", "by_the_cell's_charge": {"+3": {"guest": 0.03, "atom_that_it_replaces": -2.89, "nearest_neighbours": [{"element": "Si", "count": 3, "mean_charge": 2.44, "in_the_perfect_crystal": 2.89}, {"element": "C", "count": 3, "mean_charge": -2.68, "in_the_perfect_crystal": -2.89}]}, "+2": {"guest": -0.55, "atom_that_it_replaces": -2.89, "nearest_neighbours": [{"element": "Si", "count": 3, "mean_charge": 2.6, "in_the_perfect_crystal": 2.89}, {"element": "C", "count": 3, "mean_charge": -2.8, "in_the_perfect_crystal": -2.89}]}, "+1": {"guest": -0.81, "atom_that_it_replaces": -2.89, "nearest_neighbours": [{"element": "Si", "count": 3, "mean_charge": 2.52, "in_the_perfect_crystal": 2.89}, {"element": "C", "count": 3, "mean_charge": -2.81, "in_the_perfect_crystal": -2.89}]}, "0": {"guest": -1.15, "atom_that_it_replaces": -2.89, "nearest_neighbours": [{"element": "Si", "count": 3, "mean_charge": 2.49, "in_the_perfect_crystal": 2.89}, {"element": "C", "count": 3, "mean_charge": -2.84, "in_the_perfect_crystal": -2.89}]}}}, "second_code": {"method": "Our DFT code repeated the stable states in r²SCAN as single points on VASP's structures and spins, with its own PAW files and its own energies of the elements. It then searched each for a lower electronic state, with the spin free and the atoms held. The structures, the band edges, any change in a larger supercell and any hydrogen-like estimate are taken from the first calculation, so those aren't checked.", "levels_above_valence_band": {"(+3/+2)": {"VASP_eV": 0.4, "dft_eV": 0.43, "difference_as_percent_of_the_gap": 1.4}, "(+2/+1)": {"VASP_eV": 1.07, "dft_eV": 1.1, "difference_as_percent_of_the_gap": 1.3}, "(+1/0)": {"VASP_eV": 1.73, "dft_eV": 1.75, "difference_as_percent_of_the_gap": 1.0}}, "formation_energy_from_the_elements_in_mid_gap": {"VASP_eV": 5.0, "dft_eV": 4.96, "difference_as_percent": -0.8}, "search_by_charge": {"+3": "It found no state more than 0.05 eV lower.", "+2": "It found no state more than 0.05 eV lower.", "+1": "It found no state more than 0.05 eV lower.", "0": "It found no state more than 0.05 eV lower."}}, "g0w0": {"method": "Our DFT code ran G₀W₀ from r²SCAN, without spin–orbit coupling, on the host's own cell, with a k-mesh of 6×6×6, and on the defect's closed shells, with the supercell's 72 sites and one k-point. A closed shell's quasiparticle gives the level with the atoms held, and our own code corrects that for the cell's size, taking its charge as a point. VASP's energy of the relaxation that follows is added where an electron leaves, and subtracted where one arrives. A level that takes several electrons at once is the mean of its steps. These levels weren't converged in the cell's size or checked against measurements, and a d or f level can depend strongly on the functional from which G₀W₀ starts.", "host's_gap_eV": 2.59, "levels": {"(+1/0)": {"r²SCAN's_level_as_percent_of_HSE06's_gap": 78, "G₀W₀'s_level_above_its_valence_band_eV": 1.84, "as_percent_of_its_gap": 71, "steps": [{"from_charge": 0, "to_charge": 1, "G₀W₀'s_level_with_the_atoms_held_eV": 1.41, "r²SCAN's_relaxation_energy_eV": 0.41, "change_in_a_larger_supercell_eV": 0.02}]}}}}, "HSE06": {"method": {"name": "HSE06 supercell at one k-point, with the atoms relaxed from where r²SCAN left them after a search in PBEsol, and also from where the other hybrid did, and corrected for its size, with r²SCAN's changes of energy in a larger supercell of 144 atoms", "program": "Our DFT code, after the semilocal runs in VASP 6.6.1, with our own scripts for the search, the relaxations and the size correction", "known_error": "As it's run here, against 45 measured levels of 3d metals on a site (19 in Si or Ge), this method was 0.18 eV off on average, or 16% of the gap (101% at worst), where guessing mid-gap is 24% off. Any that it didn't find in the gap (7) count as at its edge. That missed our pass mark, since it often mistook the change from one guest to another. As it's run here, 30 levels of 3d metals were 0.18 eV from measured ones on average, or 21% of their mean depth. Any that it didn't find in the gap (5) count as at its edge. The tests of the method as it's run here weren't blind: the calculation, and our rules for which values count, were refined after results on those cases had been seen, though nothing was fitted to them."}, "values": {"host_band_gap_eV": 2.23, "stable_charges": [3, 2, 1, 0], "transition_levels": [{"charges": "+3/+2", "above_valence_band_eV": 0.43, "below_conduction_band_eV": 1.79}, {"charges": "+2/+1", "above_valence_band_eV": 1.16, "below_conduction_band_eV": 1.07}, {"charges": "+1/0", "above_valence_band_eV": 1.91, "below_conduction_band_eV": 0.32}], "capture_of_a_carrier": {"charge_before": 1, "captures": "hole", "zero_phonon_line_eV": 1.16, "relaxation_energy_eV": 0.51, "mean_phonon_energy_meV": 64, "huang_rhys_factor": 7.9, "classical_barrier_to_nonradiative_capture_eV": 0.21, "emission_peak_if_radiative_eV": 0.65, "emission_width_at_300_K_eV": 0.46}}}, "DD-RSH-CAM": {"method": {"name": "DD-RSH-CAM supercell at one k-point, with the atoms relaxed from where r²SCAN left them after a search in PBEsol, and also from where the other hybrid did, and corrected for its size, with r²SCAN's changes of energy in a larger supercell of 144 atoms", "program": "Our DFT code, after the semilocal runs in VASP 6.6.1, with our own scripts for the search, the relaxations and the size correction", "known_error": "As it's run here, against 42 measured levels of 3d metals on a site (19 in Si or Ge), this method was 0.23 eV off on average, or 19% of the gap (89% at worst), where guessing mid-gap is 24% off. Any that it didn't find in the gap (7) count as at its edge. That missed our pass mark, since it often mistook the change from one guest to another. It gave no value for 3 more. As it's run here, 27 levels of 3d metals were 0.44 eV from measured ones on average, or 51% of their mean depth. We count that as a miss. Any that it didn't find in the gap (7) count as at its edge. It gave no value for 3 more, which may be the harder ones. The tests of the method as it's run here weren't blind: the calculation, and our rules for which values count, were refined after results on those cases had been seen, though nothing was fitted to them."}, "values": {"host_band_gap_eV": 2.44, "stable_charges": [3, 2, 1, 0], "further_charges_may_be_stable": true, "transition_levels": [{"charges": "+3/+2", "above_valence_band_eV": 1.05, "below_conduction_band_eV": 1.39}, {"charges": "+2/+1", "above_valence_band_eV": 1.6, "below_conduction_band_eV": 0.84}, {"charges": "+1/0", "above_valence_band_eV": null, "below_conduction_band_eV": null}], "capture_of_a_carrier": {"charge_before": 3, "captures": "electron", "zero_phonon_line_eV": 1.39, "relaxation_energy_eV": 0.26, "mean_phonon_energy_meV": 87, "huang_rhys_factor": null, "classical_barrier_to_nonradiative_capture_eV": 1.25, "emission_peak_if_radiative_eV": 1.14, "emission_width_at_300_K_eV": 0.37}}}}, "agreement": "The functionals r²SCAN, HSE06 and DD-RSH-CAM agree that this defect can turn positive (a donor level), and that it is stable at a charge of +3, +2, +1 and 0. A level counts here however deep it is, and needn't dope the crystal. Further charges may be stable in r²SCAN and DD-RSH-CAM. Of the levels that can be compared, (+3/+2) differs most: r²SCAN, HSE06 and DD-RSH-CAM put it 18%, 19% and 43% of the way up their gaps, and differ by 25% of the gap. Levels that aren't settled in DD-RSH-CAM are left out of this comparison, and may differ more. These results aren't independent: the hybrids start from r²SCAN's structures and spins, or from each other's, and try no other charge, and r²SCAN takes HSE06's band edges.", "formation_energy_from_the_elements_in_mid_gap": {"about": "The guest comes from its element at 0 K, and any atom that it replaces returns to its own, so no compound limits their chemical potentials. The Fermi level is in the middle of HSE06's gap, and each method has its own lowest charge there. The elements have r²SCAN's structures and magnetic orders in each method, but for weak moments and moves worth under 0.05 eV, and any change that r²SCAN found in a larger supercell is added in each. Unless it's noted otherwise, the r²SCAN and rev-vdW-DF2 values are VASP's, shifted by our DFT code's difference from it on single points in r²SCAN. The HSE06 value comes from the same code and supercells as its levels, with no dispersion forces. The rev-vdW-DF2 value comes from single points in VASP on r²SCAN's structures and spins, at each charge within 0.5 eV of the lowest in r²SCAN. HSE06's and rev-vdW-DF2's formation energies haven't been checked against measurements. The charge in mid-gap is +1 in r²SCAN, +2 in HSE06, +1 in rev-vdW-DF2. HSE06's value rests on elemental Fe, and a hybrid is poorly suited to a magnetic metal.", "r²SCAN": {"program": "VASP, shifted towards our DFT code", "charge": 1, "energy_eV": 4.96}, "HSE06": {"program": "our DFT code", "charge": 2, "energy_eV": 5.1, "by_charge_with_fermi_level_at_valence_band_top_eV": {"+3": 2.44, "+2": 2.87, "+1": 4.03, "0": 5.93}}, "rev-vdW-DF2": {"program": "VASP, shifted towards our DFT code", "charge": 1, "energy_eV": 4.46}, "agreement": {"on_the_sign": "they agree", "spread_eV": 0.64, "spread_as_percent_of_the_mean_size": 13}}, "explaining_quantities": {"about": "These are for the first supercell, and the charges that came out stable, except those whose energy is only an estimate. Each functional relaxes from the last one's structure, and stops once it's predicted to gain under 8 meV more (16 in r²SCAN, after its first step), so distances may be a few hundredths of an Å off its own minimum, or still the last one's. One k-point can split bonds that should be equal, by as much as 6% for a soft centre in a narrow gap, and so a splitting of that size doesn't show a real distortion. A guest's move off its site may be false too. Orbitals are Kohn–Sham ones at the supercell's one k-point, which misses the band edges, and count from that functional's own valence-band top with no correction for the cell's charge, so they aren't transition levels. The nearest atoms needn't all be bonded.", "host_band_edges_on_r²SCAN's_structure_with_the_mean_potentials_aligned": {"r²SCAN": {"valence_band_top_eV": 0.0, "conduction_band_bottom_eV": 1.72}, "HSE06": {"valence_band_top_eV": -0.49, "conduction_band_bottom_eV": 1.74}}, "host_static_permittivity_in_r²SCAN_principal_values": [9.9, 9.9, 9.9], "r²SCAN": {"moments_and_shares": "within VASP's atomic spheres", "nearest_atoms_of_the_replaced_atom_Å": {"Si": [1.89, 1.89, 1.89, 1.89]}, "by_charge": {"+3": {"nearest_atoms_Å": {"C": [2.02, 2.02, 2.03], "Si": [2.22, 2.22, 2.22, 2.5, 2.5, 2.5]}, "guest_off_its_site_Å": 1.55, "largest_move_of_a_host_atom_Å": 0.23, "the_cell's_moment_μB": 3, "moment_on_the_guest_μB": 2.38, "highest_filled_orbital": {"eV": -0.3, "percent_on_the_guest": 8}, "lowest_empty_orbital": {"eV": 0.96, "percent_on_the_guest": 74}}, "+2": {"nearest_atoms_Å": {"Si": [2.15, 2.15, 2.15], "C": [2.29, 2.29, 2.29]}, "guest_off_its_site_Å": 1.05, "largest_move_of_a_host_atom_Å": 0.33, "the_cell's_moment_μB": 2, "moment_on_the_guest_μB": 1.92, "highest_filled_orbital": {"eV": -0.13, "percent_on_the_guest": 71}, "lowest_empty_orbital": {"eV": 1.45, "percent_on_the_guest": 75}}, "+1": {"nearest_atoms_Å": {"Si": [2.1, 2.1, 2.11], "C": [2.19, 2.21, 2.28]}, "guest_off_its_site_Å": 1.17, "largest_move_of_a_host_atom_Å": 0.3, "the_cell's_moment_μB": 1, "moment_on_the_guest_μB": 1.18, "highest_filled_orbital": {"eV": 0.74, "percent_on_the_guest": 75}, "lowest_empty_orbital": {"eV": 1.77, "percent_on_the_guest": 79}}, "0": {"nearest_atoms_Å": {"Si": [2.05, 2.05, 2.06], "C": [2.21, 2.22, 2.23]}, "guest_off_its_site_Å": 1.2, "largest_move_of_a_host_atom_Å": 0.2, "the_cell's_moment_μB": 0, "highest_filled_orbital": {"eV": 0.99, "percent_on_the_guest": 80}, "lowest_empty_orbital": {"eV": 2.51, "percent_on_the_guest": 22}}}}, "HSE06": {"moments_and_shares": "Hirshfeld's and Voronoi's, in our DFT code", "nearest_atoms_of_the_replaced_atom_Å": {"Si": [1.89, 1.89, 1.89, 1.89]}, "by_charge": {"+3": {"nearest_atoms_Å": {"C": [2.04, 2.05, 2.05], "Si": [2.23, 2.23, 2.23, 2.52, 2.53, 2.53]}, "guest_off_its_site_Å": 1.49, "largest_move_of_a_host_atom_Å": 0.27, "the_cell's_moment_μB": 3, "moment_on_the_guest_μB": 2.57, "highest_filled_orbital": {"eV": -0.33, "percent_on_the_guest": 3}, "lowest_empty_orbital": {"eV": 2.06, "percent_on_the_guest": 43}}, "+2": {"nearest_atoms_Å": {"Si": [2.16, 2.16, 2.16], "C": [2.29, 2.29, 2.29]}, "guest_off_its_site_Å": 1.04, "largest_move_of_a_host_atom_Å": 0.34, "the_cell's_moment_μB": 2, "moment_on_the_guest_μB": 2.02, "highest_filled_orbital": {"eV": -0.21, "percent_on_the_guest": 18}, "lowest_empty_orbital": {"eV": 2.44, "percent_on_the_guest": 30}}, "+1": {"nearest_atoms_Å": {"Si": [2.1, 2.1, 2.13], "C": [2.19, 2.21, 2.3]}, "guest_off_its_site_Å": 1.15, "largest_move_of_a_host_atom_Å": 0.31, "the_cell's_moment_μB": 1, "moment_on_the_guest_μB": 1.37, "highest_filled_orbital": {"eV": 0.67, "percent_on_the_guest": 47}, "lowest_empty_orbital": {"eV": 2.81, "percent_on_the_guest": 23}}, "0": {"nearest_atoms_Å": {"Si": [2.05, 2.06, 2.06], "C": [2.2, 2.22, 2.23]}, "guest_off_its_site_Å": 1.19, "largest_move_of_a_host_atom_Å": 0.21, "the_cell's_moment_μB": 0, "highest_filled_orbital": {"eV": 0.78, "percent_on_the_guest": 57}, "lowest_empty_orbital": {"eV": 3.03, "percent_on_the_guest": 4}}}}, "DD-RSH-CAM": {"moments_and_shares": "Hirshfeld's and Voronoi's, in our DFT code", "nearest_atoms_of_the_replaced_atom_Å": {"Si": [1.89, 1.89, 1.89, 1.89]}, "by_charge": {"+3": {"nearest_atoms_Å": {"C": [2.08, 2.08, 2.08], "Si": [2.24, 2.25, 2.25, 2.56, 2.56, 2.57]}, "guest_off_its_site_Å": 1.44, "largest_move_of_a_host_atom_Å": 0.31, "the_cell's_moment_μB": 3, "moment_on_the_guest_μB": 3.02, "highest_filled_orbital": {"eV": -0.35, "percent_on_the_guest": 8}, "lowest_empty_orbital": {"eV": 2.74, "percent_on_the_guest": 21}}, "+2": {"nearest_atoms_Å": {"Si": [2.19, 2.19, 2.2], "C": [2.31, 2.32, 2.32]}, "guest_off_its_site_Å": 1.01, "largest_move_of_a_host_atom_Å": 0.38, "the_cell's_moment_μB": 2, "moment_on_the_guest_μB": 2.73, "highest_filled_orbital": {"eV": 0.31, "percent_on_the_guest": 46}, "lowest_empty_orbital": {"eV": 2.87, "percent_on_the_guest": 18}}, "+1": {"nearest_atoms_Å": {"Si": [2.13, 2.13, 2.16], "C": [2.24, 2.25, 2.35]}, "guest_off_its_site_Å": 1.09, "largest_move_of_a_host_atom_Å": 0.35, "the_cell's_moment_μB": 1, "moment_on_the_guest_μB": 2.4, "highest_filled_orbital": {"eV": 1.03, "percent_on_the_guest": 34}, "lowest_empty_orbital": {"eV": 3.11, "percent_on_the_guest": 4}}}}}, "structure": {"host": {"relaxed_in": "r²SCAN", "relaxed_by": "our DFT code", "cell": {"a": 4.357}, "sites": [["Si", "4a", 0, 0, 0], ["C", "4c", 0.25, 0.25, 0.25]], "starting_structure": "a measured one from the Crystallography Open Database"}, "defect_in_r²SCAN": {"supercell_vectors_Å": [[0.0, -4.357, 8.713], [8.713, 0.0, 4.357], [-4.357, 8.713, 0.0]], "the_16_nearest_atoms_from_the_guest_by_charge_Å": {"+3": [["C", 1.29, -0.88, 1.28], ["C", -0.88, 1.29, 1.28], ["C", 1.29, 1.29, -0.89], ["Si", 0.26, -2.19, 0.26], ["Si", 0.26, 0.26, -2.19], ["Si", -2.19, 0.27, 0.26], ["Si", 0.2, 0.21, 2.48], ["Si", 2.48, 0.2, 0.19], ["Si", 0.2, 2.49, 0.19], ["C", 1.3, -3.11, -0.92], ["C", -0.92, -3.11, 1.3], ["C", -3.12, -0.91, 1.3], ["C", -3.11, 1.31, -0.92], ["C", 1.31, -0.91, -3.12], ["C", -0.92, 1.3, -3.12], ["Si", -2.1, -2.09, -2.1]], "+2": [["Si", -1.97, -0.61, -0.61], ["Si", 0.62, 1.97, -0.62], ["Si", 0.62, -0.61, 1.97], ["C", -0.61, -1.56, -1.55], ["C", 1.56, -1.56, 0.61], ["C", 1.56, 0.61, -1.56], ["Si", 0.48, -0.49, -2.69], ["Si", 2.69, -0.47, -0.48], ["Si", 0.48, -2.7, -0.47], ["Si", -1.65, 1.65, 1.65], ["C", -2.84, -1.61, 0.63], ["C", -2.85, 0.63, -1.61], ["C", -0.62, -1.62, 2.85], ["C", 1.62, 0.63, 2.85], ["C", -0.62, 2.85, -1.62], ["C", 1.62, 2.85, 0.62]], "+1": [["Si", -1.98, -0.42, -0.57], ["Si", 0.59, -0.41, 1.98], ["Si", 0.52, 1.99, -0.49], ["C", -0.64, -1.44, -1.52], ["C", 1.55, -1.44, 0.65], ["C", 1.53, 0.72, -1.53], ["Si", 0.45, -2.57, -0.43], ["Si", 0.45, -0.35, -2.65], ["Si", 2.66, -0.35, -0.44], ["Si", -1.65, 1.76, 1.68], ["C", -2.86, -1.48, 0.66], ["C", -0.63, -1.47, 2.88], ["C", -2.9, 0.76, -1.59], ["C", -0.64, 2.96, -1.55], ["C", 1.62, 0.76, 2.92], ["C", 1.58, 2.97, 0.66]], "0": [["Si", -1.95, -0.45, -0.45], ["Si", 0.46, 1.95, -0.45], ["Si", 0.47, -0.44, 1.96], ["C", -0.68, -1.49, -1.49], ["C", 1.5, -1.48, 0.69], ["C", 1.5, 0.69, -1.5], ["Si", 0.39, -2.59, -0.38], ["Si", 2.6, -0.37, -0.38], ["Si", 0.39, -0.39, -2.59], ["Si", -1.68, 1.7, 1.7], ["C", -2.93, -1.52, 0.7], ["C", -2.94, 0.71, -1.51], ["C", -0.69, -1.52, 2.94], ["C", -0.69, 2.94, -1.52], ["C", 1.53, 2.95, 0.7], ["C", 1.53, 0.71, 2.94]]}}}, "notes": {"on all the methods": ["Charges from +4 to −4 were calculated, in a supercell of 72 atoms whose images lie 9.7 Å apart. There, at one mean-value k-point, away from Γ, VASP relaxed 94 defect structures with PBEsol, and then, with r²SCAN, the best at each charge that the defect held. A relaxation stops, often at its first step in the second functional, once it is predicted to gain under 4 meV more in the first or 8 meV in the second (16 after its first step), and that gain is counted. One that runs out of steps may have up to 50 meV left. The size correction (after Kumagai and Oba) uses a static permittivity of 9.9. Of the structures in PBEsol, 36 began from random distortions, at charges of +3, +1 and 0. Where PBEsol left other forms near the best there, the lowest few were relaxed in r²SCAN too. Last, three in PBEsol began from the best structure of a nearby charge. That stage, with its finds carried to nearby charges, lowered the first supercell's own state by 0.90 eV at +2, 0.07 eV at +1, 0.07 eV at 0 and 0.10 eV at −1.", "Only the nearest neighbours are listed, so longer bonds may be left out.", "Every value leaves out spin–orbit coupling, which in r²SCAN hardly changes the host's gap.", "The host was relaxed with its symmetry kept. On a coarser k-mesh that both codes took, VASP's gap with the supercell's PAW files differs from our DFT code's in HSE06 by +0.004 eV (+0.2%), and in DD-RSH-CAM by +0.025 eV (+1.0%).", "DD-RSH-CAM's share of exact exchange comes from the electronic permittivity in r²SCAN, and wasn't made self-consistent. Fitted to the screening in the random-phase approximation on r²SCAN's bands, its inverse range is 1.45 Å⁻¹.", "The search can still miss a lower structure. In 91 settled defects of a random sample, twelve further random starting structures at each charge that they held lowered the least energy at some Fermi level by over 0.1 eV in 11, in r²SCAN's first supercell. The median of those falls was 0.4 eV (17% of the gap), and the largest 1.9 eV. Counting unstable charges too, 27 of 424 states fell by over 0.1 eV. This record's values include no such further random structures.", "At a charge of +1, 0 and −1, the stage with random starts replaced the search's earlier state, for a gain of under 0.5 eV. That earlier state didn't go on to any larger supercell or hybrid, where it could be the lower. ", "To scale any error here, 0.1 eV is 4.5% of this crystal's gap in HSE06. The tests and other runs of ours that the methods' notes cite mostly used earlier builds of the programs."], "on r²SCAN": ["At a charge of +4, HSE06's search found another spin lower, by up to 1.36 eV. That may not have been run or counted in r²SCAN, so its energy there may be too high, and a level wrong or missing.", "Aligned by the mean electrostatic potential, HSE06's valence-band top lies 0.49 eV below r²SCAN's, and its conduction-band bottom 0.01 eV above r²SCAN's, whose gap is 1.72 eV with the supercell's settings. Unless it is said below, a deep level stays put while those edges move, so its depth changes by that edge's shift.", "With r²SCAN, VASP also relaxed the states that are stable or nearly so in a larger supercell, of 144 atoms whose images lie 12.7 Å apart, and corrected them likewise. That changed their energies by −0.08 eV at +3, −0.06 eV at +2, −0.02 eV at +1 and 0.00 eV at 0. The results include those changes, while the structures and the relaxation that follows a capture are the first cell's. Any other charge takes the change of the nearest one that was repeated. Counting from the valence-band top, the first cell alone gave (+3/+2) at 0.38 eV; (+2/+1) at 1.03 eV; (+1/0) at 1.71 eV.", "At a charge of 0, it has 3 Si at 2.06 Å and 3 C at 2.22 Å, where C had 4 Si at 1.89 Å (of which 1 Si is now 2.93 Å away), and lies 1.2 Å off the site. At a charge of +1, with one unpaired electron and 85% of the atoms' spin on one Fe, it has 3 Si at 2.10 Å and 3 C at 2.19 to 2.28 Å, where C had 4 Si at 1.89 Å (of which 1 Si is now 2.94 Å away), and lies 1.2 Å off the site. At a charge of +2, with two unpaired electrons and 89% of the atoms' spin on one Fe, it has 3 Si at 2.15 Å and 3 C at 2.29 Å, where C had 4 Si at 1.89 Å (of which 1 Si is now 2.86 Å away), and lies 1.1 Å off the site. At a charge of +3, with three unpaired electrons and 85% of the atoms' spin on one Fe, it has 3 C at 2.02 Å and 3 Si at 2.22 Å, where C had 4 Si at 1.89 Å (of which 1 Si is now 3.63 Å away), and lies 1.6 Å off the site.", "At a charge of +2 the defect can capture an electron from the conduction-band bottom, which frees 1.16 eV. The atoms then move, by 1.5 amu^½ Å in mass-weighted distance, and give 0.49 eV to phonons, so the emission peaks at 0.67 eV. Of that relaxation, 0.10 eV is the correction for the cell's size, mostly for the ions' polarisation beyond it. The motion and its forces are only those within the cell. By the forces that set off that motion, the phonons' mean energy is 59 meV, and so the Huang–Rhys factor is 8.3. That makes the band 0.40 eV wide at half its height in the cold, and 0.44 eV at 300 K. The two states' parabolas cross 0.23 eV up, which is the classical barrier to capture without light. Any error in HSE06's gap passes into these energies. Stiff modes rule the phonons' mean energy, so the Huang–Rhys factor is a lower bound. This isn't the light of a transition within Fe's own d or f shells, which wasn't calculated. In our tests of an earlier version of this method in GaN, emission peaks were 0.15 to 0.9 eV too low, or 4 to 26% of its gap.", "Where Fe has a partly filled d or f shell, its levels are less sure, since r²SCAN misplaces such a shell.", "With the Fermi level at the valence-band top, the formation energy is 11.53 eV at a charge of −2, 15.42 eV at −3 and 19.66 eV at −4. By these runs those charges are never stable, and in a larger cell the defect may not keep them.", "No formation energy is given at a charge of +4, where the spin that lay lowest in PBEsol had some of its charge in a band, so that the one that was kept may be an excited state.", "At a charge of −1, where it isn't stable, the last carriers may be the band's own, which only so small a cell holds near the defect. The size correction reaches 1.9 eV in the first supercell, so the energy at a charge of +3 is less sure. The level (+3/+2) lies inside r²SCAN's own valence band, and would leave the gap if it moved with that edge to HSE06's.", "The chemical potentials rest on energies at 0 K in r²SCAN, by our DFT code, of the elements, the host and any competing phases, each relaxed within its symmetry and searched for lower magnetic states in small cells. Those phases were picked from lists of known and predicted crystals by earlier calculations and learned potentials' estimates, so one may have been missed. Unmeasured cells that seem to be only the host with a little of the guest weren't counted.", "The formation energy depends only on the difference between the two chemical potentials, and other pairs may give the same."], "on HSE06": ["Our DFT code then relaxed the perfect cell and eleven of the defect's structures in HSE06, on the same lattice. The perfect cell's atoms hardly moved. The valence-band top is the perfect cell's highest level, moved by HSE06's step from its k-point to the true top, and the gap of 2.2 eV is HSE06's by our DFT code.", "At each structure's end our DFT code searched for a lower electronic state, with the net spin free. The atoms were held in that search, so it can miss a state that is lower only once they have moved. At a charge of +4 the state that counts is that search's, with two unpaired electrons, and lies 1.36 eV below the state with no net spin from which the search began, which is part of its gain on relaxing.", "At a charge of 0 the defect was also relaxed from the structure and spin that it has in DD-RSH-CAM, which gave no clearly lower state that it holds tightly.", "With r²SCAN, VASP also relaxed the states that are stable or nearly so in a larger supercell, of 144 atoms whose images lie 12.7 Å apart, and corrected them likewise. That changed their energies by −0.08 eV at +3, −0.06 eV at +2, −0.02 eV at +1 and 0.00 eV at 0. HSE06 wasn't run in that cell, and its energies at those charges are given the same changes. Any other charge takes the change of the nearest one that was repeated.", "As the Fermi level rises through the gap, the defect's charge goes from +3 to +2, then +1, then 0. (+3/+2) lies 0.43 eV above the valence-band top and 1.79 eV below the conduction-band bottom. (+2/+1) lies 1.16 eV above the valence-band top and 1.07 eV below the conduction-band bottom. (+1/0) lies 1.91 eV above the valence-band top and 0.32 eV below the conduction-band bottom. No negative state was found to be stable in the gap.", "Counting from the valence-band top, the study from r²SCAN's energies, in the same gap, has (+3/+2) at 0.40 eV; (+2/+1) at 1.07 eV; (+1/0) at 1.73 eV.", "At a charge of 0, it has 3 Si at 2.06 Å and 3 C at 2.22 Å, where C had 4 Si at 1.89 Å (of which 1 Si is now 2.86 Å away), and lies 1.2 Å off the site. At a charge of +1, with one unpaired electron and 77% of the atoms' spin on one Fe, it has 3 Si at 2.11 Å and 3 C at 2.19 to 2.30 Å, where C had 4 Si at 1.89 Å (of which 1 Si is now 2.89 Å away), and lies 1.2 Å off the site. At a charge of +2, with two unpaired electrons and 92% of the atoms' spin on one Fe, it has 3 Si at 2.16 Å and 3 C at 2.29 Å, where C had 4 Si at 1.89 Å (of which 1 Si is now 2.82 Å away), and lies 1.0 Å off the site. At a charge of +3, with three unpaired electrons and 84% of the atoms' spin on one Fe, it has 3 C at 2.05 Å and 3 Si at 2.23 Å, where C had 4 Si at 1.89 Å (of which 1 Si is now 3.53 Å away), and lies 1.5 Å off the site.", "In HSE06 some of the charge is in a band at a charge of −1, −3 and −4, so those are left out.", "The defect's own relaxation in HSE06 gained 1.40 eV at +4, 0.03 eV at +3, 0.01 eV at +2, 0.02 eV at +1, 0.03 eV at 0 and 0.02 eV at −2.", "At a charge of +1 the defect can capture a hole from the valence-band top, which frees 1.16 eV. The atoms then move, by 1.7 amu^½ Å in mass-weighted distance, and give 0.51 eV to phonons, so the emission peaks at 0.65 eV. Of that relaxation, 0.12 eV is the correction for the cell's size, mostly for the ions' polarisation beyond it. The motion and its forces are only those within the cell. By the forces that set off that motion, the phonons' mean energy is 64 meV, and so the Huang–Rhys factor is 7.9. That makes the band 0.43 eV wide at half its height in the cold, and 0.46 eV at 300 K. The two states' parabolas cross 0.21 eV up, which is the classical barrier to capture without light. Any error in HSE06's gap passes into these energies. Stiff modes rule the phonons' mean energy, so the Huang–Rhys factor is a lower bound. This isn't the light of a transition within Fe's own d or f shells, which wasn't calculated. This hybrid's light, as it's calculated here, wasn't checked against measurement.", "Where Fe has a partly filled d or f shell, its levels are less sure, since its starting structures and spins come from semilocal functionals, and a hybrid too can misplace such a shell."], "on DD-RSH-CAM": ["Our DFT code then relaxed the perfect cell and eleven of the defect's structures in DD-RSH-CAM, on the same lattice. The perfect cell's atoms hardly moved. The valence-band top is the perfect cell's highest level, moved by DD-RSH-CAM's step from its k-point to the true top, and the gap of 2.4 eV is DD-RSH-CAM's by our DFT code. DD-RSH-CAM's share of exact exchange falls from 100% at short range to 15% at long range, which is the inverse of the crystal's electronic permittivity, and is half way between at 0.3 Å.", "At each structure's end our DFT code searched for a lower electronic state, with the net spin free. The atoms were held in that search, so it can miss a state that is lower only once they have moved. At a charge of +4 the state that counts is that search's, with four unpaired electrons, and lies 2.91 eV below the state with no net spin from which the search began, which is part of its gain on relaxing. At a charge of 0 the state that counts is that search's, with opposed moments and no net spin, and lies 0.66 eV below the state with no net spin from which the search began, which is part of its gain on relaxing. At a charge of −2 it found a state 0.30 eV lower, with a net moment of 0.0 μB, which isn't counted, since a carrier is in a band or a wide orbital there, which gains too much by exchange with itself in so small a cell.", "At a charge of 0 the defect was also relaxed from the structure and spin that it has in HSE06, which gave no clearly lower state that it holds tightly.", "With r²SCAN, VASP also relaxed the states that are stable or nearly so in a larger supercell, of 144 atoms whose images lie 12.7 Å apart, and corrected them likewise. That changed their energies by −0.08 eV at +3, −0.06 eV at +2, −0.02 eV at +1 and 0.00 eV at 0. DD-RSH-CAM wasn't run in that cell, and its energies at those charges are given the same changes. Any other charge takes the change of the nearest one that was repeated.", "As the Fermi level rises through the gap, the defect's charge goes from +3 to +2, then +1, then 0. (+3/+2) lies 1.05 eV above the valence-band top and 1.39 eV below the conduction-band bottom. (+2/+1) lies 1.60 eV above the valence-band top and 0.84 eV below the conduction-band bottom. (+1/0) isn't settled: at a charge of 0, a further electron may well be held like the one before it, but this method can't show by how much. It isn't known whether the defect can turn negative.", "Counting from the valence-band top, the study from r²SCAN's energies, in HSE06's gap of 2.2 eV, has (+3/+2) at 0.40 eV; (+2/+1) at 1.07 eV; (+1/0) at 1.73 eV. That puts (+3/+2) 1.83 eV, (+2/+1) 1.16 eV and (+1/0) 0.50 eV below HSE06's conduction-band bottom.", "At a charge of +1, with one unpaired electron and 63% of the atoms' spin on one Fe, it has 3 Si at 2.13 to 2.16 Å and 3 C at 2.24 to 2.35 Å, where C had 4 Si at 1.89 Å (of which 1 Si is now 2.82 Å away), and lies 1.1 Å off the site. At a charge of +2, with two unpaired electrons and 79% of the atoms' spin on one Fe, it has 3 Si at 2.19 Å and 3 C at 2.32 Å, where C had 4 Si at 1.89 Å (of which 1 Si is now 2.80 Å away), and lies 1.0 Å off the site. At a charge of +3, with three unpaired electrons and 86% of the atoms' spin on one Fe, it has 3 C at 2.08 Å and 3 Si at 2.24 Å, where C had 4 Si at 1.89 Å (of which 1 Si is now 3.45 Å away), and lies 1.4 Å off the site.", "In DD-RSH-CAM some of the charge is in a band at a charge of −3 and −4, so those are left out.", "The defect's own relaxation in DD-RSH-CAM gained 3.07 eV at +4, 0.11 eV at +3, 0.06 eV at +2, 0.12 eV at +1, 0.72 eV at 0, 0.16 eV at −1 and 0.04 eV at −2.", "At a charge of +3 the defect can capture an electron from the conduction-band bottom, which frees 1.39 eV. The atoms then move, by 3.8 amu^½ Å in mass-weighted distance, and give 0.26 eV to phonons, so the emission peaks at 1.14 eV. Of that relaxation, 0.09 eV is the correction for the cell's size, mostly for the ions' polarisation beyond it. The motion and its forces are only those within the cell. By the forces that set off that motion, the phonons' mean energy is 87 meV. That makes the band 0.35 eV wide at half its height in the cold, and 0.37 eV at 300 K. The two states' parabolas cross 1.3 eV up, which is the classical barrier to capture without light. Any error in DD-RSH-CAM's gap passes into these energies. Stiff modes rule the phonons' mean energy, and far softer ones the atoms' motion, so that Huang–Rhys factor can't be trusted. This isn't the light of a transition within Fe's own d or f shells, which wasn't calculated. This hybrid's light, as it's calculated here, wasn't checked against measurement.", "Where Fe has a partly filled d or f shell, its levels are less sure, since its starting structures and spins come from semilocal functionals, and a hybrid too can misplace such a shell.", "These further numbers aren't settled. By DD-RSH-CAM's own states, at +4, +3, +2, +1, 0, −1, −2, −3 and −4, (+1/0) lies 0.09 eV inside the conduction band."]}, "run_times": ["HSE06 single point, with a search for lower states, in our DFT code (72 atoms): 85 s on 8 vCPUs (AMD EPYC).", "HSE06 relaxation, with a search for lower states, in our DFT code (72 atoms): 34 s on 8 vCPUs (AMD EPYC).", "HSE06 band edges of the host in our DFT code (2 atoms): 5 s on 16 vCPUs (AMD EPYC).", "HSE06 relaxation, with a search for lower states, in our DFT code, 11 runs (72 atoms): 14 to 29 s each on one H200.", "DD-RSH-CAM single point, with a search for lower states, in our DFT code (72 atoms): 107 s on 8 vCPUs (AMD EPYC).", "DD-RSH-CAM relaxation, with a search for lower states, in our DFT code, 2 runs (72 atoms): 48 to 825 s each on 8 vCPUs (AMD EPYC, Intel Xeon).", "DD-RSH-CAM band edges of the host in our DFT code (2 atoms): 7 s on 16 vCPUs (AMD EPYC).", "DD-RSH-CAM relaxation, with a search for lower states, in our DFT code, 11 runs (72 atoms): 28 to 69 s each on one H200.", "HSE06 single point, with a search for lower states, in our DFT code (72 atoms): 17 s on one H200.", "DD-RSH-CAM single point, with a search for lower states, in our DFT code (72 atoms): 26 s on one H200.", "HSE06 single point of a reference in our DFT code, 2 runs (1 to 4 atoms): 16 to 43 s each on 8 vCPUs (AMD EPYC).", "r²SCAN single point, with a search for lower states, in our DFT code, 5 runs (72 atoms): 25 to 59 s each on 8 vCPUs (AMD EPYC, Intel Xeon).", "r²SCAN single point of a reference in our DFT code, 2 runs (1 to 4 atoms): 4 s each on 8 vCPUs (AMD EPYC).", "G₀W₀ of the host in our DFT code (2 atoms): 9 s on 16 vCPUs (Intel Xeon).", "G₀W₀ of a doped supercell in our DFT code (72 atoms): 45 s on 16 vCPUs (AMD EPYC)."]}